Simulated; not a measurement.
{"conductor": "Cu (fcc)", "grain_boundary": "asymmetric 55.9° tilt boundary about [110], (-1 1 11)/(-7 7 5)", "series": ["Asymmetric tilt boundaries about [110] in Cu (fcc)", "The asymmetric 55.9° tilt boundary about [110], (-1 1 11)/(-7 7 5) in cubic conductors"], "method_of_the_energies": "Plane-wave PAW DFT in our DFT code, at 0 K, without vibrations or spin–orbit coupling. The periodic cell has 282 atoms, and two boundaries about 15 Å apart, which an inversion makes alike. r²SCAN relaxed its atoms (to 0.015 eV/Å, on a like mesh, and without the program's test for saddles) and its third vector. The energies are single points on a mesh of 72 k-points in the whole zone, in 2 layers along the normal, with a Gaussian smearing of 0.15 eV extrapolated to none, and with the search for lower electronic states on. Those in PBEsol and RPBE are on r²SCAN's structures, scaled evenly to each method's own bulk volume. The plane waves fade out smoothly around 450 eV in r²SCAN, 450 eV in PBEsol and 450 eV in RPBE. The boundary's energy is the excess over the perfect crystal, on the same k-points in the plane, so that much of their error cancels.", "method_of_the_resistance": "Landauer transmission at zero bias between two semi-infinite perfect crystals, from plane-wave PAW DFT in our DFT code, in r²SCAN, PBEsol and LAK (the meta-GGA of Lebeda, Aschebrock and Kümmel), all on one structure. The junction's potential comes from a slab of 423 atoms, with about 15 Å or more of each crystal, k-points that span 38 Å or more, a Gaussian smearing of 0.1 eV and no search for lower electronic states. Each crystal's potential comes from a bulk run of its own. The plane waves fade out smoothly around 450 eV in r²SCAN, 360 eV in PBEsol and 570 eV in LAK. The conductance per area, G, is averaged over the electrons' energies at 300 K, with the atoms at rest, and is summed over 50 inequivalent k-points in r²SCAN, on a fixed mesh of 12×8. With G₁ and G₂ the perfect crystals' ballistic conductances, the specific resistance is 1/G − (1/G₁ + 1/G₂)/2, a formula that takes the arriving electrons' directions to be randomised. 1 fΩ m² is 10⁻¹⁵ Ω m². The junction is one boundary of the periodic cell, cut midway to the next on each side, and not relaxed again. The program's second, refined self-consistent run was left out.", "structure_found_by": "Learned potentials only proposed the structures. 2 independent searches, and one more from their best, made 2,869 trials on the learned NEP89 and PET-MAD-XS, many with annealing, that varied the grains' slide and the boundary's number of atoms. The learned PET-MAD ranked the best. r²SCAN relaxed 5 candidates, and this is the lowest that ended soundly, as the relaxation's mesh ranked them. No larger repeat was tried, and the search kept the boundary to a layer about 10 Å thick.", "tests": "These tests began from our usual meshes, which have a single layer of k-points along the normal. We tested one randomly drawn high-angle boundary in each of nine conductors, in r²SCAN. Grains about 1.7 times as thick changed the energy by at most 3%. Outside MoSi2, they changed the resistance by 4% in Cu and by under 2% in the rest. In six, 18 Å of each crystal in place of 11, and a finer sum over k-points, each changed the resistance by under 1%. MoSi2's changed by 7% with a longer slab and by 2% with a finer sum. Searches twice as long, from other seeds, changed the energy by at most 1.9% for eight boundaries in elemental metals and eight in compounds, but two of their resistances by 5 and 9%. For one boundary each in CoAl, RhAl, IrAl, NiSi and NiSi2, 22 Å of each crystal in place of 15 changed the resistance by at most 0.4%, though a crystal's potential had strayed by up to 0.5 eV. On 15 ordered grain boundaries in 11 conductors, 25 Å of each crystal in the slab changed the resistance by at most 0.5%. As a second code, SIESTA with TBtrans repeated 21 of our smaller general boundaries and faults in PBEsol, on the same structures and by the same formula. Of those, 9 had guests, and all were drawn at random. Our DFT code's whole resistance differed from SIESTA's by a median 0.9%, and by at most 19%.", "lab_check": "This method missed its lab check. As a share of what measured polycrystals show for each boundary crossed, which is itself uncertain by up to twofold, the median resistance of three to five clean general boundaries was about 110% in Al, 30% in Cu and 30% in Ni. Against less certain measurements it was about 110% in Ag, 50% in Au and 90% in Mo. In Zn the search gave too few boundaries to compare. Earlier studies by this method missed too, as real boundaries in bulk metals resisted more than the calculated ones. These energies haven't been compared with measurements.", "geometry": {"chosen": "As one of a series of tilts about [110], with unlike planes on the two sides.", "lower grain": {"plane": "(-1 1 11)", "along_x": "[-1 -1 0]"}, "upper grain": {"plane": "(-7 7 5)", "along_x": "[-1 -1 0]"}, "disorientation_deg": 55.9, "that_smallest_equivalent_rotation's_axis_from_the_boundary's_normal_deg": 90, "sigma": 41, "largest_strain_of_either_grain_in_the_plane_percent": 0.0, "r²SCAN_lattice_constants_A": [3.576, 3.576, 3.576]}, "doubts": ["Some of these results are doubtful; see the notes after them."], "energy_J_m2": {"r²SCAN": 0.57, "PBEsol": 0.59, "RPBE": 0.46}, "resistance": {"r²SCAN": {"specific_resistance_fOhm_m2": 0.128, "conductance_per_fOhm_m2": 0.978, "perfect_crystal's_ballistic_conductance_per_fOhm_m2": 1.12, "percent_of_channels_reflected": 12.5, "percent_that_must_reflect_for_want_of_a_channel_at_the_same_wavevector_of_this_cell": 5.0, "change_in_the_resistance_on_every_other_k_point_percent": 11.1}, "PBEsol": {"specific_resistance_fOhm_m2": 0.128, "conductance_per_fOhm_m2": 0.9787, "perfect_crystal's_ballistic_conductance_per_fOhm_m2": {"lower grain": 1.12, "upper grain": 1.12}, "percent_of_channels_reflected": {"lower grain": 12.8, "upper grain": 12.3}, "percent_that_must_reflect_for_want_of_a_channel_at_the_same_wavevector_of_this_cell": {"lower grain": 5.0, "upper grain": 5.0}, "change_in_the_resistance_on_every_other_k_point_percent": 12.5}, "LAK": {"specific_resistance_fOhm_m2": 0.131, "conductance_per_fOhm_m2": 0.9732, "perfect_crystal's_ballistic_conductance_per_fOhm_m2": 1.12, "percent_of_channels_reflected": 12.7, "percent_that_must_reflect_for_want_of_a_channel_at_the_same_wavevector_of_this_cell": 5.0, "change_in_the_resistance_on_every_other_k_point_percent": 11.3}}, "its_range_across_methods_as_percent_of_their_mean": 2.0, "resistivity_that_one_such_boundary_across_a_line_every_10_nm_would_add_uOhm_cm": {"r²SCAN": 1.28, "PBEsol": 1.28, "LAK": 1.31}, "resistance_over_that_of_a_wall_that_scatters_every_electron_at_random": {"r²SCAN": 0.14, "PBEsol": 0.14, "LAK": 0.15}, "another_form_of_this_boundary": {"about": "In r²SCAN, the next form, as the relaxation's mesh ranked them.", "energy_J_m2": 0.57, "specific_resistance_fOhm_m2": 0.136}, "the_boundary": {"about": "In r²SCAN, against the perfect crystal with as many atoms. An atom is disturbed if its dozen or so nearest neighbours lie, as a root mean square, over 0.25 Å from their places on either side.", "repeat's_area_A2": 106.3, "excess_volume_A3_per_A2": 0.18, "disturbed_atoms_per_nm2": 28.2, "thickness_of_their_layer_A": 3.2, "change_in_pairs_within_3.05_A_per_nm2": {"Cu–Cu": -8.5}, "shortest_distances_A": {"Cu–Cu": {"here": 2.36, "in_the_bulk": 2.53}}, "roomiest_hole's_distance_to_its_atoms_A": {"here": 1.81, "in_the_bulk": 1.79}}, "structure": {"repeat_in_the_plane_A": [[7.5851, 0.0, 0.0], [1.2642, 14.0205, 0.0]], "lower_crystal": {"fills_the_heights_below_A": 0.0, "vectors_A": [[-2.5284, 0.0, 0.0], [1.2642, -14.0205, 0.0], [0.0, -2.5077, 0.3224]], "atoms_A": [["Cu", 4.425, 8.264, -0.161]]}, "atoms_between_A": [["Cu", 4.422, 5.753, 0.165], ["Cu", 1.893, 5.753, 0.165], ["Cu", 6.95, 5.753, 0.165], ["Cu", 1.889, 3.244, 0.491], ["Cu", 4.417, 3.244, 0.491], ["Cu", 6.946, 3.244, 0.491], ["Cu", 6.95, 0.742, 0.81], ["Cu", 4.422, 0.742, 0.81], ["Cu", 1.893, 0.742, 0.81], ["Cu", 8.22, 12.262, 1.122], ["Cu", 3.164, 12.262, 1.122], ["Cu", 5.692, 12.262, 1.122], ["Cu", 5.696, 9.75, 1.443], ["Cu", 3.168, 9.75, 1.443], ["Cu", 8.225, 9.75, 1.443], ["Cu", 5.695, 7.233, 1.771], ["Cu", 8.224, 7.233, 1.771], ["Cu", 3.167, 7.233, 1.771], ["Cu", 0.626, 4.721, 2.106], ["Cu", 5.683, 4.721, 2.106], ["Cu", 3.155, 4.721, 2.106], ["Cu", 3.15, 2.222, 2.432], ["Cu", 5.678, 2.222, 2.432], ["Cu", 0.621, 2.222, 2.432], ["Cu", 1.895, 13.747, 2.744], ["Cu", 4.423, 13.747, 2.744], ["Cu", 6.952, 13.747, 2.744], ["Cu", 1.899, 11.241, 3.045], ["Cu", 4.427, 11.241, 3.045], ["Cu", 6.956, 11.241, 3.045], ["Cu", 1.912, 8.717, 3.368], ["Cu", 6.969, 8.717, 3.368], ["Cu", 4.44, 8.717, 3.368], ["Cu", 6.96, 6.199, 3.707], ["Cu", 4.432, 6.199, 3.707], ["Cu", 1.903, 6.199, 3.707], ["Cu", 1.876, 3.694, 4.056], ["Cu", 6.933, 3.694, 4.055], ["Cu", 4.405, 3.694, 4.055], ["Cu", 1.886, 1.203, 4.378], ["Cu", 6.943, 1.203, 4.378], ["Cu", 4.415, 1.203, 4.378], ["Cu", 8.22, 12.724, 4.667], ["Cu", 3.163, 12.724, 4.667], ["Cu", 5.692, 12.724, 4.667], ["Cu", 3.159, 10.214, 4.953], ["Cu", 8.216, 10.214, 4.953], ["Cu", 5.688, 10.214, 4.953], ["Cu", 8.265, 7.687, 5.296], ["Cu", 5.736, 7.687, 5.296], ["Cu", 3.208, 7.687, 5.296], ["Cu", 3.134, 5.175, 5.657], ["Cu", 5.662, 5.175, 5.657], ["Cu", 0.605, 5.175, 5.657], ["Cu", 0.601, 2.673, 6.019], ["Cu", 5.658, 2.673, 6.019], ["Cu", 3.129, 2.673, 6.019], ["Cu", 5.692, 0.169, 6.312], ["Cu", 3.163, 0.169, 6.312], ["Cu", 0.635, 0.169, 6.312], ["Cu", 4.43, 11.69, 6.58], ["Cu", 1.902, 11.69, 6.58], ["Cu", 6.959, 11.69, 6.58], ["Cu", 1.874, 9.205, 6.861], ["Cu", 6.931, 9.205, 6.861], ["Cu", 4.403, 9.205, 6.861], ["Cu", 4.612, 6.703, 7.26], ["Cu", 7.14, 6.704, 7.26], ["Cu", 2.083, 6.704, 7.26], ["Cu", 4.08, 4.188, 7.688], ["Cu", 1.551, 4.188, 7.688], ["Cu", 6.608, 4.188, 7.688], ["Cu", 2.164, 1.609, 8.023], ["Cu", 4.692, 1.609, 8.023], ["Cu", 7.221, 1.609, 8.023], ["Cu", 2.878, 13.129, 8.3], ["Cu", 7.935, 13.129, 8.3], ["Cu", 5.407, 13.128, 8.3], ["Cu", 6.03, 10.721, 8.618], ["Cu", 3.502, 10.721, 8.618], ["Cu", 0.974, 10.722, 8.618], ["Cu", 7.545, 8.51, 9.055], ["Cu", 2.489, 8.51, 9.055], ["Cu", 5.017, 8.51, 9.055], ["Cu", 3.665, 6.384, 9.424], ["Cu", 6.194, 6.384, 9.424], ["Cu", 1.137, 6.384, 9.424], ["Cu", 5.042, 4.322, 9.842], ["Cu", 7.57, 4.322, 9.842], ["Cu", 2.514, 4.322, 9.842], ["Cu", 3.692, 2.243, 10.087], ["Cu", 1.164, 2.243, 10.087], ["Cu", 6.221, 2.243, 10.087], ["Cu", 5.069, 0.1, 10.271], ["Cu", 0.013, 0.1, 10.271], ["Cu", 2.541, 0.1, 10.271], ["Cu", 4.933, 11.903, 10.504], ["Cu", 2.404, 11.903, 10.504], ["Cu", 7.461, 11.903, 10.504], ["Cu", 6.252, 9.703, 10.905], ["Cu", 1.195, 9.703, 10.905], ["Cu", 3.724, 9.703, 10.905], ["Cu", 4.977, 7.523, 11.328], ["Cu", 2.449, 7.523, 11.328], ["Cu", 7.505, 7.523, 11.328], ["Cu", 6.266, 5.381, 11.738], ["Cu", 3.738, 5.381, 11.738], ["Cu", 1.209, 5.381, 11.738], ["Cu", 7.515, 3.218, 12.056], ["Cu", 2.459, 3.218, 12.056], ["Cu", 4.987, 3.218, 12.056], ["Cu", 1.215, 1.045, 12.274], ["Cu", 3.744, 1.045, 12.274], ["Cu", 6.272, 1.045, 12.274], ["Cu", 3.711, 12.888, 12.488], ["Cu", 6.24, 12.888, 12.488], ["Cu", 1.183, 12.888, 12.488], ["Cu", 7.511, 10.731, 12.816], ["Cu", 4.982, 10.731, 12.816], ["Cu", 2.454, 10.731, 12.816], ["Cu", 6.249, 8.577, 13.216], ["Cu", 3.721, 8.577, 13.216], ["Cu", 1.192, 8.577, 13.216], ["Cu", 4.992, 6.427, 13.634], ["Cu", 7.52, 6.427, 13.634], ["Cu", 2.464, 6.427, 13.634], ["Cu", 1.199, 4.26, 13.983], ["Cu", 6.256, 4.26, 13.983], ["Cu", 3.728, 4.26, 13.983], ["Cu", 7.522, 2.075, 14.244], ["Cu", 2.465, 2.075, 14.244], ["Cu", 4.994, 2.075, 14.244], ["Cu", 2.455, 13.905, 14.467], ["Cu", 4.983, 13.905, 14.467], ["Cu", 7.511, 13.905, 14.467], ["Cu", 6.248, 11.735, 14.756], ["Cu", 1.191, 11.735, 14.756], ["Cu", 3.719, 11.735, 14.755], ["Cu", 2.457, 9.582, 15.129], ["Cu", 7.514, 9.582, 15.129], ["Cu", 4.986, 9.582, 15.129]], "upper_crystal": {"fills_the_heights_above_A": 15.336, "vectors_A": [[-2.5284, 0.0, 0.0], [-1.2642, -14.0205, 0.0], [-1.2642, -2.1658, 0.3224]], "atoms_A": [["Cu", 2.459, 9.594, 15.175]]}}, "notes_on_the_results": {"doubts": ["In r²SCAN another form, within 0.01 J/m² of this one, resists 6% more.", "In PBEsol: the sum over k-points may be over 5% off.", "In PBEsol: a crystal's potential in the slab strays from its bulk's by over 0.15 eV somewhere, so the slab may be too short."]}, "run_times": ["r²SCAN relaxation of the bulk, in our DFT code (1 atoms): 6 s on 16 vCPUs (AMD EPYC).", "search for the boundary's low forms, on the learned potentials NEP89, PET-MAD-XS and PET-MAD, 3 runs: 2,344 to 2,670 s each on 32 vCPUs (AMD EPYC, Intel Xeon).", "r²SCAN relaxation of a form of the boundary, in our DFT code, 5 runs (282 to 288 atoms): 49 to 95 s each on one H100.", "r²SCAN single points of the grains' perfect crystals, in our DFT code (1 atoms): 14 s on 16 vCPUs (AMD EPYC).", "r²SCAN single point of the bicrystal, in our DFT code, 2 runs (282 to 288 atoms): 134 to 135 s each on one H100.", "r²SCAN single points of the grains' perfect crystals, in our DFT code (1 atoms): 19 s on one H100.", "PBEsol relaxation of the bulk, in our DFT code (1 atoms): 6 s on 16 vCPUs (AMD EPYC).", "PBEsol single point of the bicrystal, in our DFT code (282 atoms): 87 s on one H100.", "PBEsol single points of the grains' perfect crystals, in our DFT code (1 atoms): 13 s on one H100.", "RPBE relaxation of the bulk, in our DFT code (1 atoms): 6 s on 16 vCPUs (AMD EPYC).", "RPBE single point of the bicrystal, in our DFT code (282 atoms): 100 s on one H100.", "RPBE single points of the grains' perfect crystals, in our DFT code (1 atoms): 14 s on one H100.", "r²SCAN transmission in our DFT code, 2 runs (423 to 426 atoms): 291 to 293 s each on one H100.", "PBEsol transmission in our DFT code (423 atoms): 238 s on one H100.", "LAK transmission in our DFT code (423 atoms): 407 s on one H100."]}